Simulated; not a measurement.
{"formula": "PbHfBr6", "space_group": "C2/m", "property": "band gap", "method": {"name": "HSE06, without phonons or spin–orbit coupling, but for the values that name the coupling", "program": "dft", "known_error": "In our tests on ten halides of Tl or Pb, HSE06 without spin–orbit coupling missed the measured gap by 0.3 eV on average, either way."}, "notes": ["The change that spin–orbit coupling makes to the gap is from HSE06 made self-consistent with it.", "In our tests on five halides of Tl or Pb, HSE06's gap with the coupling was 0.4 to 1.0 eV narrower than the measured one.", "Coordinates of k are in the reciprocal axes of the conventional cell."], "values": {"band_gap_eV": 3.74, "gap_type": "direct", "valence_top_at": "zone-boundary point k = (0.5, 0.5, 0)", "conduction_bottom_at": "zone-boundary point k = (0.5, 0.5, 0)", "least_direct_gap_eV": 3.74, "band_gap_with_spin_orbit_eV": 3.2, "least_direct_gap_with_spin_orbit_eV": 3.2}, "structure": {"cell": {"a": 7.058, "b": 11.395, "c": 6.878, "beta": 106.67}, "sites": [["Pb", "2a", 0, 0, 0], ["Hf", "2d", 0, 0.5, 0.5], ["Br", "4i", 0.2489, 0, 0.7109], ["Br", "8j", 0.205, 0.3354, 0.7339]], "relaxed_in": "r²SCAN+rVV10", "starting_structure": "a calculated one from the Alexandria database"}, "ground_state": {"method": "r²SCAN+rVV10", "program": "dft", "energy_above_hull_meV_per_atom": 31, "band_gap_eV": 3.17, "band_gap_with_spin_orbit_eV": 2.7, "magnetic_order": "none"}, "run_times": {"this_property": ["HSE06 single point with band energies, 2 runs (8 atoms): 13 s (18 k-points, bands at 1 k-point) and 25 s (3×3×3 k-mesh, bands at 11 k-points) on 16 vCPUs (Intel Xeon).", "HSE06+SOC single point with band energies (8 atoms, 18 k-points, bands at 1 k-point): 58 s on 16 vCPUs (Intel Xeon).", "Together these used 26 vCPU-minutes."]}}